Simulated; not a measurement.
{"material": "amorphous Si₆₄Al₃₆ oxide", "family": "silicate, aluminate and oxynitride glasses", "design": {"Al": 36, "Mg": 0, "Sr": 0, "La": 0, "Y": 0, "Sc": 0, "Ta": 0, "Ti": 0, "nitrogen": 0}, "nominal_atomic_percent": {"Si": 22.7, "Al": 12.77, "O": 64.54}, "method": "A learned potential (a NEP fitted to r²SCAN) cooled 16 melts of about 401 atoms from 3840 K at 7 K/ps in LAMMPS. Anions were kept from pairing in the melts, and any percentage of N in the name is of the anions. The densities and neighbours are the potential's, at 300 K, over the 16 that stayed amorphous. The mean coordination counts the anions around a cation, which lie within 2.4 Å of Al and 2.1 Å of Si. The neighbours are counted in the same way. The rest are means over small cells, which the potential quenched faster. r²SCAN in the DFT code relaxed the atoms without spin, in a cell whose volume the potential had set, and HSE06 was run on the result. A gap lies between a cell's highest filled and lowest empty levels at Γ, so tail and defect states count. The formation energy is from the elements' crystals and O₂ and N₂ molecules, with no correction. The quench is many orders of magnitude faster than any real melt's, and the glass has no hydrogen or pores, so a deposited film may be denser or lighter. This composition may crystallise or unmix when it is really melted.", "check_against_measurements": {"summary": "This method's density was compared with 56 measurements on bulk silicate, aluminate and oxynitride glasses, of which 23 were new after the potential's last refit. It was 4% low on average and 11% low at worst, in the only glass with Ta, and a change between two glasses was off by 3.7% (root mean square). Only one glass had Ti, and every one with nitrogen also had Mg, Sr, Sc, Y or La. The number density is the same quantity over the known mean mass, so it has the same errors. No deposited film was compared, and nor was any gap, formation energy or coordination number.", "properties": {"density": {"bar": "met", "least_change_taken_as_resolved": "8%"}, "number density": {"bar": "met", "least_change_taken_as_resolved": "8%"}}}, "density_g_per_cm3": {"mean": 2.369, "standard_error": 0.011}, "atoms_per_nm3": {"mean": 70.811, "standard_error": 0.338}, "mean_coordination": {"mean": 4.064, "standard_error": 0.007}, "formation_energy_ev_per_atom": {"mean": -2.946, "standard_error": 0.009}, "r2scan_gap_ev": {"mean": 4.74, "standard_error": 0.138}, "hse06_gap_ev": {"mean": 5.852, "standard_error": 0.141}, "each_glass_density_g_per_cm3": [2.426, 2.428, 2.383, 2.405, 2.299, 2.35, 2.291, 2.44, 2.395, 2.39, 2.338, 2.34, 2.378, 2.373, 2.337, 2.325], "neighbours": {"Al": {"O": {"number": 4.172, "distance_angstrom": 1.799}}, "Si": {"O": {"number": 4.003, "distance_angstrom": 1.628}}}, "small_cells": {"asked": 6, "relaxed": 6, "with_hse06": 6, "whose_relaxation_ended_early": 0, "with_crystalline_order": 0}, "run_times": ["a learned potential's quench at 7 K/ps in LAMMPS, 4 melts to a run, 4 runs (398 to 403 atoms): 3,020 to 3,591 s each on 4 vCPUs (AMD EPYC, Intel Xeon).", "a learned potential's quench of 6 small cells in LAMMPS (79 atoms): 201 s on 4 vCPUs (Intel Xeon).", "r²SCAN relaxation, 6 runs (79 atoms): 16 to 26 s each on 16 vCPUs (AMD EPYC, Intel Xeon).", "r²SCAN single point, 6 runs (79 atoms): 4 to 8 s each on 16 vCPUs (AMD EPYC, Intel Xeon).", "HSE06 single point, 6 runs (79 atoms): 10 to 20 s each on 16 vCPUs (AMD EPYC, Intel Xeon)."]}